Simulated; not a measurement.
{"formula": "Ti5Si3O", "space_group": "P6_3/mcm", "property": "relaxed structure and formation energy", "method": {"name": "r²SCAN", "program": "dft", "known_error": "On alloys and other crystals with few anions or none in our tests, it missed measured formation enthalpies by 0.05 eV per atom and volumes by 1.5% on average. Its competing phases and elements may have used one too. Put on one zero, their energies agreed within 0.13 meV per atom in nine of ten, but about one magnetic run in fifty ended in another state."}, "notes": ["A learned potential took the relaxation's first steps, and DFT finished it. No distortion of lower symmetry was looked for, except any that an order of spins or orbitals brings, so the crystal may be unstable against one.", "The hull is built from a list of measured and predicted phases of these elements, in the same method. Most of those were relaxed by a learned potential and then loosely by DFT, which in a few left the potential's cell as it was.", "In our tests the cohesive energies of 22 transition metals missed by 0.4 eV per atom on average, and a compound carries its elements' errors in proportion.", "The states at the Fermi level are averaged over about 0.1 eV.", "A label such as Ti1 counts that element's sites, in the structure's order.", "The formation energy is relative to ω-Ti (lower in r²SCAN than its usual form), diamond Si and O₂ molecules.", "Our list of phases has no other structure of this formula, so none was compared."], "structure": {"cell": {"a": 7.408, "c": 5.119}, "sites": [["Ti", "4d", "1/3", "2/3", 0], ["Ti", "6g", 0.2373, 0, 0.25], ["Si", "6g", 0.5923, 0, 0.25], ["O", "2b", 0, 0, 0]], "relaxed_in": "r²SCAN", "before_relaxation": {"source": "a guess, made by putting other elements into another crystal's structure, and relaxing or resizing it with learned potentials", "space_group": "P6_3/mcm", "cell": {"a": 7.397, "c": 5.126}, "sites": [["Ti", "4d", "1/3", "2/3", 0], ["Ti", "6g", 0.2369, 0, 0.25], ["Si", "6g", 0.5937, 0, 0.25], ["O", "2b", 0, 0, 0]]}}, "values": {"formation_energy_eV_per_atom": -1.311, "energy_above_hull_meV_per_atom": 0, "cohesive_energy_eV_per_atom": 5.79, "band_gap_eV": 0.0, "states_at_fermi_level_per_eV_per_atom": 0.53, "unenhanced_sommerfeld_coefficient_mJ_per_K2_per_mol_of_atoms": 1.24, "density_g_per_cm3": 4.64, "volume_Å3_per_atom": 13.52, "magnetic_order": "none", "dimensions_of_bonding": 3, "is_polar": false, "nearest_neighbours_Å": {"Ti–O": 2.17, "Ti–Ti": 2.56, "Ti–Si": 2.58}, "neighbours": {"Ti1": "8 Ti (2 at 2.56 and 6 at 3.16 Å) and 6 Si at 2.58 Å", "Ti2": "2 O at 2.17 Å (72° apart), 5 Si (3 at 2.63 and 2 at 2.85 Å) and 10 Ti (2 at 3.04, 4 at 3.11 and 4 at 3.16 Å)", "Si": "9 Ti (4 at 2.58, 3 at 2.63 and 2 at 2.85 Å) and 2 Si at 2.90 Å", "O": "6 Ti at 2.17 Å [OTi₆ octahedron]"}, "lowest_mixture_of_other_formulas": [{"formula": "Ti5Si4", "space_group": "P4_12_12", "share_of_atoms": 0.6, "formation_energy_eV_per_atom": -0.819, "structure_is_from": "the Materials Project"}, {"formula": "TiO", "space_group": "P-62m", "share_of_atoms": 0.222, "formation_energy_eV_per_atom": -2.804, "structure_is_from": "the Materials Project"}, {"formula": "Ti5Si3", "space_group": "P6_3/mcm", "share_of_atoms": 0.178, "formation_energy_eV_per_atom": -0.802, "structure_is_from": "the Materials Project"}], "energy_above_that_mixture_meV_per_atom": -54}, "notes_on_the_results": {"notes": ["The relaxed crystal is itself among the listed phases, one built by analogy with a form of Ti₅Ga₃O.", "No lower state came from starting with parallel spins. The first, coarse run had moments, which died in the relaxation."]}, "run_times": {"relaxation_and_ground_state": ["The learned potential PET-MAD, first guess at the structure, which DFT may not use (18 atoms): 17 s on 4 vCPUs (AMD EPYC).", "r²SCAN single point, 5 runs (18 atoms): from 12 s to 45 s (both of those: 175 k-points, spin-polarised, light settings) on 4 vCPUs, summing to 2.0 min.", "r²SCAN relaxation, 2 runs (18 atoms, 200 k-points, spin-polarised, 4 steps): 11 to 18 s each on 16 vCPUs (AMD EPYC).", "r²SCAN single point with band energies (18 atoms, 216 k-points, bands at 104 k-points): 12 s on 16 vCPUs (AMD EPYC).", "Together these used 20 vCPU-minutes."]}}